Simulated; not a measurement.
{"formula": "Cs2SrSn2Se4", "space_group": "C2/m", "property": "band gap", "method": {"name": "HSE06, without phonons or spin–orbit coupling, but for the values that name the coupling", "program": "dft", "known_error": "In our tests on 150 semiconductors to which it gave 1 to 4 eV, HSE06 missed the measured gap by 0.3 eV on average, and was up to about 1 eV too narrow in ionic ones."}, "notes": ["HSE06's band edges were sought on its k-mesh, at points where the ground state's bands lie at or near their edges, and where its own levels pointed to a narrower gap. So a place that symmetry doesn't fix is usually taken from those bands, and is only rough.", "The change that spin–orbit coupling makes to the gap is from HSE06 made self-consistent with it.", "Coordinates of k are in the reciprocal axes of the conventional cell."], "structure": {"cell": {"a": 18.177, "b": 4.234, "c": 9.081, "beta": 117.82}, "sites": [["Cs", "4i", 0.1169, 0, 0.5438], ["Sr", "2a", 0, 0, 0], ["Sn", "4i", 0.3038, 0, 0.951], ["Se", "4i", 0.1875, 0, 0.2407], ["Se", "4i", 0.4554, 0, 0.1999]], "relaxed_in": "r²SCAN+rVV10", "starting_structure": "a calculated one from the Alexandria database"}, "values": {"band_gap_eV": 1.23, "gap_type": "indirect", "valence_top_at": "near k = (0.08, 0.1, 0.02)", "conduction_bottom_at": "Γ", "least_direct_gap_eV": 1.32, "least_direct_gap_at": "Γ", "band_gap_with_spin_orbit_eV": 1.2, "least_direct_gap_with_spin_orbit_eV": 1.29}, "ground_state": {"method": "r²SCAN+rVV10", "program": "dft", "energy_above_hull_meV_per_atom": 11, "band_gap_eV": 0.99, "band_gap_with_spin_orbit_eV": 0.97, "magnetic_order": "none"}, "notes_on_the_results": {"notes": ["At their nearest, the two edges' k-points lie 0.15 Å⁻¹ apart."]}, "run_times": {"this_property": ["HSE06 single point with band energies, 2 runs (9 atoms): 13 s (15 k-points, bands at 1 k-point) and 19 s (60 k-points, bands at 3 k-points) on 16 vCPUs.", "HSE06+SOC single point with band energies (9 atoms, 15 k-points, bands at 1 k-point): 39 s on 16 vCPUs (AMD EPYC).", "Together these used 19 vCPU-minutes."]}}